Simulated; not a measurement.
{"formula": "(HCl)2(Br2)", "space_group": "P-1", "property": "spin–orbit splittings at the band edges", "method": {"name": "r²SCAN with spin–orbit coupling", "program": "dft", "known_error": "In our tests on 11 semiconductors with no atom heavier than tellurium, r²SCAN's split-off energies were typically 5% under the measured ones (in Carrier and Wei, arXiv:cond-mat/0403409), while its gaps are usually too narrow, and its spin splittings have had only one test against measurement (Sakano et al., arXiv:1205.3005)."}, "notes": ["The bands, and so the gap, were made self-consistent with spin–orbit coupling, with no atom moved.", "The crystal has an inversion, which with time reversal keeps every level twofold, so no band's spins are split.", "Coordinates of k are in the reciprocal axes of the conventional cell.", "The remaining notes are on the crystal's structure and ground state.", "In a crystal of molecules, the gap in r²SCAN+rVV10 was typically 35 to 45% narrower than by G₀W₀ in our tests."], "caution": "The crystal's structure or ground state is in some doubt; see the notes after the results.", "values": {"r²SCAN_gap_without_the_coupling_eV": 2.58, "r²SCAN_gap_with_the_coupling_eV": 2.51, "valence_top_at": "near k = (0.13, 0.51, −0.14)", "conduction_bottom_at": "near k = (0.46, −0.37, 0.58)", "valence_spin_splitting_meV": 0, "valence_spin_splitting_coefficient_α_eV_Å": 0, "conduction_spin_splitting_meV": 0, "conduction_spin_splitting_coefficient_α_eV_Å": 0}, "structure": {"cell": {"a": 3.933, "b": 5.735, "c": 6.528, "alpha": 110.66, "beta": 94.87, "gamma": 90.13}, "sites": [["H", "2i", 0.308, 0.2434, 0.0484], ["Br", "2i", 0.4064, 0.698, 0.6], ["Cl", "2i", 0.1509, 0.2029, 0.8543]], "relaxed_in": "r²SCAN+rVV10", "starting_structure": "a calculated one from the Alexandria database"}, "ground_state": {"method": "r²SCAN+rVV10", "program": "dft", "energy_above_hull_meV_per_atom": 22, "magnetic_order": "none"}, "notes_on_the_results": {"notes": ["Without the coupling, neither edge is a threefold level that lies clear of the other bands, so no split-off energy is given.", "The remaining notes are on the crystal's structure and ground state.", "The crystal's relaxation moved far from the starting structure."]}, "run_times": {"this_property": ["r²SCAN single point, 2 runs (6 atoms): 6 s (72 k-points) and 12 s (300 k-points) on 4 vCPUs (Intel Xeon).", "r²SCAN single point with band energies (6 atoms, 72 k-points, bands at 261 k-points): 6 s on 16 vCPUs (Intel Xeon).", "r²SCAN single point with band energies, 2 runs (6 atoms, 72 k-points): 7 s (bands at 45 k-points) and 9 s (bands at 84 k-points) on 4 vCPUs (Intel Xeon).", "r²SCAN+SOC single point with band energies (6 atoms, 72 k-points, with a search for the band edges over many further k-points): 8 s on 16 vCPUs (Intel Xeon).", "Together these used 6.0 vCPU-minutes."]}}